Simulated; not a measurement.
{"formula": "InGa3Sn", "space_group": "P-1", "property": "electric field gradients and quadrupole couplings", "method": {"name": "r²SCAN", "program": "dft", "known_error": "In our tests on 74 crystals, 83 quadrupole couplings of various elements lay typically 10% from the measured ones, and within 25% four times in five, though small ones can be far off."}, "notes": ["The gradients are for atoms at rest. Vzz is the tensor's principal value of largest size. A coupling is the size of eQVzz/h, for the isotope's tabulated quadrupole moment Q (Stone, IAEA, INDC(NDS)-0833, 2021). A site's number counts its element's sites in the structure's order.", "Spin–orbit coupling is left out, which can move the gradients at and beside In and Sn. In our tests it moved some heavy elements' by next to nothing, and Bi's in Bi₂Se₃ by over half.", "The remaining notes are on the crystal's structure and ground state.", "r²SCAN puts grey tin, the reference for Sn, about 0.1 eV per atom too far below white tin, the metal (against the real difference in Mehl et al., arXiv:2010.07168). So a metal's formation energy can be about 0.1 eV too high for each Sn atom, as our fit to measured intermetallics also finds, with a wide scatter. That changes its energy above the hull only where elemental Sn is a competing phase."], "caution": "Some of these results are doubtful; see the notes after them.", "structure": {"cell": {"a": 4.755, "b": 6.628, "c": 8.712, "alpha": 117.53, "beta": 107.19, "gamma": 97.04}, "sites": [["In", "2i", 0.082, 0.275, 0.1349], ["Ga", "2i", 0.1809, 0.7897, 0.3424], ["Ga", "2i", 0.2601, 0.2597, 0.5114], ["Ga", "2i", 0.313, 0.7235, 0.6474], ["Sn", "2i", 0.4349, 0.2326, 0.8698]], "relaxed_in": "r²SCAN", "starting_structure": "a calculated one from the Alexandria database"}, "values": {"sites": {"In": {"Vzz_1e21_V_per_m2": -6.54, "asymmetry": 0.4, "isotope": "115In", "quadrupole_coupling_size_MHz": 122, "highest_NQR_line_MHz": 20.1}, "Ga1": {"Vzz_1e21_V_per_m2": -3.97, "asymmetry": 0.48, "Vzz_axis": "at 34° to its shortest bond (to Ga)", "isotope": "69Ga", "quadrupole_coupling_size_MHz": 16.4, "highest_NQR_line_MHz": 8.51}, "Ga2": {"Vzz_1e21_V_per_m2": -5.26, "asymmetry": 0.64, "Vzz_axis": "at 29° to its shortest bond (to Ga)", "isotope": "69Ga", "quadrupole_coupling_size_MHz": 21.8, "highest_NQR_line_MHz": 11.6}, "Ga3": {"Vzz_1e21_V_per_m2": -4.56, "asymmetry": 0.19, "Vzz_axis": "at 35° to its shortest bond (to Ga)", "isotope": "69Ga", "quadrupole_coupling_size_MHz": 18.9, "highest_NQR_line_MHz": 9.5}, "Sn": {"Vzz_1e21_V_per_m2": -8.24, "asymmetry": 0.33}}}, "ground_state": {"method": "r²SCAN", "program": "dft", "energy_above_hull_meV_per_atom": 104, "magnetic_order": "none"}, "notes_on_the_results": {"notes": ["By Löwdin's projections, Ga1's p orbital along the axis of Vzz holds 0.70 electrons, and the two across it 0.61 each on average; Ga2's p orbital along the axis of Vzz holds 0.70 electrons, and the two across it 0.60 each on average; Ga3's p orbital along the axis of Vzz holds 0.70 electrons, and the two across it 0.60 each on average. These counts move charge from anions to cations, so they compare only between sites with like neighbours, and to about 0.03 electron. In our tests an imbalance of under 0.2 electron followed the gradient poorly.", "At In and Sn, a coarser mesh of k-points may change the gradient by up to a quarter, or by 0.04 × 10²¹ V/m² where it is small.", "The remaining notes are on the crystal's structure and ground state.", "The crystal's relaxation moved far from the starting structure."]}, "run_times": {"this_property": ["r²SCAN single point with electric field gradients, 2 runs (10 atoms): 52 s (1,008 k-points) and 89 s (1,870 k-points) on 16 vCPUs (AMD EPYC).", "r²SCAN single point (10 atoms, 420 k-points): 35 s on 16 vCPUs (AMD EPYC).", "Together these used 47 vCPU-minutes."]}}